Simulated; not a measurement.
{"formula": "Rb2SrMnBr6", "space_group": "Fm-3m", "property": "Bader charges", "method": {"name": "r²SCAN+U+rVV10 (U = 1.7 eV on Mn), with Bader's analysis of the density", "program": "our DFT code", "known_error": "In our tests on over 100 crystals, our DFT code's and VASP's mean charges of an element differed by 0.01 e in the median, and by about 0.3 e at most, in perchlorates, where our DFT code's match a calculation with all the electrons."}, "notes": ["A Bader charge is not an oxidation state: in a salt it's usually smaller, and in an alloy it also counts how the atoms share the space.", "Our own script averages the atoms' charges, and gives any maximum of the density on a bond between two like atoms of a non-metal or metalloid to those atoms.", "The remaining notes are on the crystal's structure and ground state.", "In our tests on five chlorides and bromides, the gap in r²SCAN with a U was up to 1.5 eV too narrow.", "r²SCAN+U+rVV10 can choose the wrong magnetic order, or give one to a crystal that really has none."], "structure": {"cell": {"a": 11.193}, "sites": [["Rb", "8c", 0.25, 0.25, 0.25], ["Sr", "4a", 0, 0, 0], ["Mn", "4b", 0.5, 0.5, 0.5], ["Br", "24e", 0.2627, 0, 0]], "relaxed_in": "r²SCAN+U+rVV10 (U = 1.7 eV on Mn)", "starting_structure": "a calculated one from the Alexandria database"}, "values": {"mean_charges_e": {"Rb": 0.89, "Sr": 1.56, "Mn": 1.38, "Br": -0.79}, "mean_basin_volumes_Å3": {"Rb": 33.3, "Sr": 18.2, "Mn": 11.8, "Br": 42.2}}, "ground_state": {"method": "r²SCAN+U+rVV10", "program": "our DFT code", "energy_above_hull_meV_per_atom": 59, "magnetic_order": "antiferromagnetic"}, "notes_on_the_results": {"notes": ["The remaining notes are on the crystal's structure and ground state.", "The spins lie 7.9 Å or more apart and hardly couple, so they would be paramagnetic at all but the lowest temperatures."]}, "run_times": {"this_property": ["Our DFT code, r²SCAN+U+rVV10 single point with Bader charges (20 atoms, 64 k-points, spin-polarised): 44 s on 16 vCPUs (Intel Xeon)."]}}